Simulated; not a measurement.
{"formula": "YPS4", "space_group": "P-1", "property": "electric field gradients and quadrupole couplings", "method": {"name": "r²SCAN+rVV10", "program": "dft", "known_error": "In our tests on 74 crystals, 83 quadrupole couplings of various elements lay typically 10% from the measured ones, and within 25% four times in five, though small ones can be far off."}, "notes": ["The gradients are for atoms at rest. Vzz is the tensor's principal value of largest size. A coupling is the size of eQVzz/h, for the isotope's tabulated quadrupole moment Q (Stone, IAEA, INDC(NDS)-0833, 2021). A site's number counts its element's sites in the structure's order.", "The remaining notes are on the crystal's structure and ground state.", "The gap in r²SCAN+rVV10 is typically 20 to 30% too narrow, by our tests."], "caution": "Some of these results are doubtful; see the notes after them.", "values": {"sites": {"Y": {"Vzz_1e21_V_per_m2": 3.64, "asymmetry": 0.87}, "P": {"Vzz_1e21_V_per_m2": -2.03, "asymmetry": 0.3}, "S1": {"Vzz_1e21_V_per_m2": 16.5, "asymmetry": 0.09, "Vzz_axis": "towards a neighbouring P", "isotope": "33S", "quadrupole_coupling_size_MHz": 27.7, "highest_NQR_line_MHz": 13.9}, "S2": {"Vzz_1e21_V_per_m2": 17.1, "asymmetry": 0.09, "Vzz_axis": "towards a neighbouring P", "isotope": "33S", "quadrupole_coupling_size_MHz": 28.7, "highest_NQR_line_MHz": 14.4}, "S3": {"Vzz_1e21_V_per_m2": 16.6, "asymmetry": 0.08, "Vzz_axis": "towards a neighbouring P", "isotope": "33S", "quadrupole_coupling_size_MHz": 27.9, "highest_NQR_line_MHz": 14.0}, "S4": {"Vzz_1e21_V_per_m2": 17.9, "asymmetry": 0.15, "Vzz_axis": "towards a neighbouring P", "isotope": "33S", "quadrupole_coupling_size_MHz": 30.0, "highest_NQR_line_MHz": 15.1}}}, "structure": {"cell": {"a": 6.401, "b": 6.51, "c": 6.852, "alpha": 86.93, "beta": 87.51, "gamma": 84.22}, "sites": [["Y", "2i", 0.2093, 0.2118, 0.0658], ["P", "2i", 0.302, 0.7589, 0.7957], ["S", "2i", 0.0951, 0.0162, 0.7389], ["S", "2i", 0.1168, 0.523, 0.7635], ["S", "2i", 0.3796, 0.7694, 0.085], ["S", "2i", 0.4403, 0.2582, 0.3804]], "relaxed_in": "r²SCAN+rVV10", "starting_structure": "a calculated one from the Alexandria database"}, "ground_state": {"method": "r²SCAN+rVV10", "program": "dft", "energy_above_hull_meV_per_atom": 15, "magnetic_order": "none"}, "notes_on_the_results": {"notes": ["By Löwdin's projections, S2's p orbital along the axis of Vzz holds 1.20 electrons, and the two across it 1.69 each on average; S3's p orbital along the axis of Vzz holds 1.21 electrons, and the two across it 1.69 each on average; S4's p orbital along the axis of Vzz holds 1.17 electrons, and the two across it 1.69 each on average. These counts move charge from anions to cations, so they compare only between sites with like neighbours, and to about 0.03 electron. In our tests such counts followed large changes of a gradient, but not always those of about 10%.", "Where the asymmetry is near 1, Vzz's sign and axis say little.", "The remaining notes are on the crystal's structure and ground state.", "The crystal lies 15 meV per atom above another structure of this formula, a measured one (COD 1536859) in space group I4_1/acd."]}, "run_times": {"this_property": ["r²SCAN+rVV10 single point with electric field gradients (12 atoms, 144 k-points): 8 s on 16 vCPUs (AMD EPYC).", "r²SCAN+rVV10 single point (12 atoms, 144 k-points): 12 s on 16 vCPUs (AMD EPYC).", "Together these used 5.3 vCPU-minutes."]}}